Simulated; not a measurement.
{"fragment": "Al(C2H5)Cp", "formula": "AlC7H10", "abbreviations": {"Cp": "cyclopentadienyl, C5H5"}, "face": "γ-TiAl(110)", "about": "Part of a network of reactions for the thermal atomic layer deposition of TiAl on itself. The slab was cut from the crystal at rev-vdW-DF2's lattice (a = 2.808, c = 4.064 Å), and is 8.4 Å thick, with its lowest 57% of atoms held and Al outermost. Its indices are those of the usual four-atom cell, whose a is √2 times that one. In rev-vdW-DF2 it had the lowest surface energy, by only 1 to 3%, of 8 endings of 5 low-index faces that aren't polar, each in its smallest cell, at chemical potentials midway between those of the film's equilibria with its two neighbouring solids. In rev-vdW-DF2's tests of this slab with Cl, CO and an adatom, a finer k-mesh than the energies' moved an energy of adsorption by up to 0.02 eV (1.3%), a wider cell (where the site was the same) by 0.02 eV (1.4%), and more held layers by 0.09 eV (6.0%), where the percentages are of those energies' mean size. The film is taken to be this form of the crystal, though it may grow in another, or be amorphous. The clean slab has no moment in rev-vdW-DF2, but r²SCAN+rVV10 has a magnetic state that is 5 meV an atom lower, which isn't used.", "method": "Plane-wave PAW DFT. rev-vdW-DF2 made the structures and vibrations, from starts that learned potentials proposed, and r²SCAN+rVV10, optB88-vdW and RPBE are single points on those structures. optB88-vdW is close kin to rev-vdW-DF2, so their agreement shows little, and RPBE has no dispersion, so it binds large fragments too weakly. A star marks what is adsorbed. Each fragment is alone in its cell on a clean face, where a film that grows is crowded and rough. Energies are electronic, with no zero-point energy unless they say so. The slab is Al48Ti36, with its lowest 48 atoms held, in a cell of 1.37 nm² by 25 Å, with a dipole correction. Its k-mesh is 2×2 shifted for structures and 3×3 for energies, which are extrapolated from a Gaussian smearing of 0.2 eV. Each energy had a search for lower electronic states. rev-vdW-DF2's also tested for a magnet, and the other methods have spin only where it found one. Free molecules and solids were relaxed in rev-vdW-DF2 too, in cells and meshes of their own, and each method has one cutoff for them and the slab. Atoms count as bonded within 1.22 times the sum of their covalent radii plus 0.1 Å, and hollows of different stacking aren't told apart. Wavenumbers are with the slab held still, so by the reduced mass the stretch of a bond to one of its atoms is too low, by up to about half where that atom is much the lighter.", "search": "The learned potential PET-MAD relaxed 112 starts, which were made by docking it at random sites. It then tried 96 changes to the lowest. Another learned potential relaxed 144 more starts. DFT relaxed 5 of the proposed structures.", "known_errors": ["Against 9 binding energies of H, O and small molecules on Ru, Rh and Ir, derived from measurements, the mean absolute error was 0.33 eV (29% of the mean size) in rev-vdW-DF2, 0.49 (43%) in r²SCAN+rVV10, 0.33 (29%) in optB88-vdW and 0.29 (25%) in RPBE. In rev-vdW-DF2, all of them were too strong. RPBE's error is mostly that of NH₃ and two alkanes, which it binds too weakly or not at all. In rev-vdW-DF2, 7 differences between them of over 0.2 eV (0.61 on average) were 25% off, and 100% had the right sign. So rev-vdW-DF2 missed our pass mark (0.2 eV and 25%, with differences under 50% off and 85% right in sign). Trends between faces are barely tested. No measured case had a halogen, a precursor or a large ligand, or was on Mo or a compound.", "In all 26 whole reactions that were checked against tabulated enthalpies (of metal halides, carbonyls and RuO₄), all four methods put the way from the gaseous precursor to the film too far uphill, by a mean 1.6 to 1.9 eV a molecule (47% to 57% of the mean size). Their spread doesn't show this error, and how it's shared among the steps is unknown.", "A random 75 early fragments were searched again, about three times as hard and from another seed. In rev-vdW-DF2 that found a state over 0.1 eV lower (3% of a mean formation energy) in 6 of them, by at most 0.8 eV. The larger ones among them had had about 50 to 65 starts on PET-MAD, where later ones have 112."], "first_starts_that_became_something_else_on_PET-MAD": {"Al(cyclo[CCHCHCHCH])(C2H5)* + H*": 6}, "formation_energy_eV": {"reaction": "Al(solid) + 7 CH4(g) → Al(C2H5)(Cp)* + 9 H2(g)", "rev-vdW-DF2": 5.96, "r²SCAN+rVV10": 6.75, "optB88-vdW": 5.83, "RPBE": 7.87, "range": "2.04 eV, 31% of their mean size (0.92 eV without RPBE)", "signs": "agree"}, "in_rev-vdW-DF2": {"bonded": "Al to 3 Al and 1 Ti; C to 1 Al (×2)", "bonds_to_the_slab_Å": {"Al1–Al(s)": [2.61, 2.85, 2.96], "Al1–Ti(s)": [2.65], "C2–Al(s)": [2.51], "C11–Al(s)": [2.51]}, "own_bonds_Å": {"Al1–C2": 2.1, "C2–C5": 1.53, "C9–C11": 1.4, "C11–C13": 1.44, "C13–C15": 1.39, "Al1–C17": 2.18, "C9–C17": 1.43, "C15–C17": 1.45}, "bader_charge_e": -0.59, "bader_charges_e": {"Al1": 0.96, "C2": -0.71, "C5": 0.02, "C9": -0.09, "C11": -0.23, "C13": -0.09, "C15": -0.12, "C17": -0.43}, "work_function_eV": {"clean": 4.29, "with_it": 3.89}, "d_band_centre_of_the_bonded_atoms_when_clean_eV": 1.13, "largest_move_of_a_slab_atom_Å": 0.14, "wavenumbers_cm-1": "48 61 65 78 117 121 130 150 180 188 201 264 280 352 454 555 579 592 730 759 762 820 824 854 869 877 949 973 974 1002 1047 1056 1106 1166 1213 1240 1323 1357 1364 1385 1404 1440 1447 1448 2792 2893 2909 2962 2994 3093 3107 3122 3126 3139", "poses_and_their_eV_above_it_on_the_structures_mesh": [["Al to 3 Al and 1 Ti; C to 1 Al (×2)", 0.0], ["Al to 3 Al and 1 Ti; C to 1 Al", 0.0]], "structure_Å": "Al1 0.00 0.00 1.38; C2 1.54 -0.90 2.48; H3 1.82 -0.05 3.13; H4 2.54 -1.16 2.04; C5 1.09 -2.12 3.30; H6 0.73 -2.93 2.64; H7 0.25 -1.86 3.97; H8 1.90 -2.53 3.92; C9 -1.68 1.86 2.85; H10 -1.21 2.84 2.89; C11 -3.00 1.58 2.47; H12 -3.76 2.33 2.24; C13 -3.23 0.18 2.63; H14 -4.17 -0.33 2.43; C15 -2.06 -0.41 3.09; H16 -1.93 -1.46 3.35; C17 -1.04 0.62 3.19; H18 -0.18 0.56 3.86; Ti(s) -0.26 0.42 -1.22; Al(s) 1.98 -0.99 0.00; Al(s) -2.32 -0.99 0.06; Al(s) 1.87 1.81 -0.02; Al(s) -2.28 1.85 0.09"}, "doubts": ["Some of these results are doubtful; see the notes after them."], "notes_on_the_results": {"doubts": ["In DFT 1 of its 5 starts didn't stay whole, and the lowest of those became Al(C2H5)* + (Cp)*, so this minimum may be a high and short-lived one, whose energy is no guide to how strongly the face binds it."]}, "run_times": ["a search for a fragment's poses with the learned potential PET-MAD (102 atoms): 987 s on 16 vCPUs (AMD EPYC).", "relaxations with a learned potential, and not DFT (102 atoms): 35 s on one shared H100.", "rev-vdW-DF2 relaxation of a slab, 6 runs (84 to 102 atoms): 24 to 388 s each on 16 vCPUs (AMD EPYC, Intel Xeon).", "rev-vdW-DF2 single point on a slab, with a search for lower electronic states, 3 runs (84 to 102 atoms): 22 to 326 s each on 16 vCPUs (AMD EPYC).", "r²SCAN+rVV10 single point on a slab, with a search for lower electronic states, 2 runs (84 to 102 atoms): 85 to 436 s each on 16 vCPUs (AMD EPYC, Intel Xeon).", "optB88-vdW single point on a slab, with a search for lower electronic states, 2 runs (84 to 102 atoms): 35 to 106 s each on 16 vCPUs (AMD EPYC).", "RPBE single point on a slab, with a search for lower electronic states, 2 runs (84 to 102 atoms): 26 to 115 s each on 16 vCPUs (AMD EPYC, Intel Xeon).", "rev-vdW-DF2 force constants of an adsorbate by finite differences in the DFT code, 3 runs (102 atoms): 412 to 974 s each on 16 vCPUs (AMD EPYC, Intel Xeon)."]}